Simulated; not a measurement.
{"formula": "K3DyAs2S8", "space_group": "C2/c", "property": "effective masses", "method": {"name": "r²SCAN+rVV10 without spin–orbit coupling or phonons, as the bare bands' conductivity masses, averaged over each edge's carriers at 300 K", "program": "Our DFT code and BoltzTraP2 26.3.1", "known_error": "We have no test with 4f electrons in the core, and in our tests against HSE06 with spin–orbit coupling, r²SCAN's mean masses were 8% off for the electrons of 12 semiconductors and 13% off for the holes of nine, which were mostly too light."}, "notes": ["A carrier's mass is the harmonic mean over directions.", "The distance to the next band is the least at one k-point, among the states within 0.1 eV of the edge.", "Real 4f levels, which are left out, can lie within the gap, and then take the place of a band edge.", "Coordinates of k are in the reciprocal axes of the conventional cell.", "The remaining notes are on the crystal's structure and ground state.", "Dy is calculated as trivalent, with its 4f electrons held in the core, so their moment and levels are left out. Its PAW file is pslibrary's, regenerated with an added f projector that was set by agreement with VASP.", "The gap in r²SCAN+rVV10 is usually too narrow, but the 4f levels that are left out, above all Pr's and Tb's, can really lie inside a wide gap, and make the real one narrower still."], "values": {"electron_mass_mₑ": 1.1, "electron_masses_by_direction_mₑ": {"at 4° from [101]": 0.84, "at 6° from [10−1]": 1.1, "along b": 1.7}, "electron_density_of_states_mass_mₑ": 1.0, "effective_density_of_conduction_states_at_300_K_per_cm3": 2.6e+19, "conduction_bottom_at": "Γ", "distance_to_the_next_conduction_band_eV": 0.29, "hole_mass_mₑ": 1.3, "hole_masses_by_direction_mₑ": {"at 10° from the normal to the bc plane": 0.93, "along b": 1.0, "at 10° from c": 5.0}, "hole_density_of_states_mass_mₑ": 1.5, "effective_density_of_valence_states_at_300_K_per_cm3": 4.7e+19, "valence_top_at": "zone-boundary point k = (0, 1, 0)", "distance_to_the_next_valence_band_eV": 0.13}, "structure": {"cell": {"a": 10.313, "b": 18.511, "c": 8.742, "beta": 116.7}, "sites": [["K", "4a", 0, 0, 0], ["K", "4e", 0, 0.236, 0.25], ["K", "4e", 0, 0.4938, 0.25], ["Dy", "4e", 0, 0.7436, 0.25], ["As", "8f", 0.2193, 0.3778, 0.1012], ["S", "8f", 0.0129, 0.3559, 0.5219], ["S", "8f", 0.1793, 0.176, 0.6512], ["S", "8f", 0.2004, 0.1732, 0.064], ["S", "8f", 0.2464, 0.0085, 0.8741]], "relaxed_in": "r²SCAN+rVV10", "starting_structure": "a calculated one from the Materials Project"}, "ground_state": {"method": "r²SCAN+rVV10", "program": "our DFT code", "energy_above_hull_meV_per_atom": 0, "magnetic_order_without_4f_moments": "none"}, "run_times": {"this_property": ["Our DFT code, r²SCAN+rVV10 single point with band energies, 5 runs (28 atoms, 16 k-points): from 14 s (bands at 27 k-points) to 74 s (bands at 258 k-points) on 16 vCPUs (AMD EPYC), summing to 4.5 min.", "BoltzTraP2, band interpolation and Boltzmann transport (28 atoms, 8 bands, 440 irreducible k-points): 4 s on 4 vCPUs (AMD EPYC).", "Together these used 72 vCPU-minutes."]}}